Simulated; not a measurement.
{"formula": "LiPtBi2", "space_group": "P-3m1", "property": "relaxed structure and formation energy", "method": {"name": "r²SCAN", "program": "dft", "known_error": "On compounds other than oxides and halides in our tests, it missed measured formation enthalpies by 0.06 eV per atom and volumes by 1.6% on average. Its competing phases and elements may have used any of our builds. Put on one zero, their energies agreed within 0.13 meV per atom in nine of ten, but about one magnetic run in fifty ended in another state."}, "notes": ["A learned potential took the relaxation's first steps, and DFT finished it. No distortion of lower symmetry was looked for, except any that an order of spins or orbitals brings, so the crystal may be unstable against one.", "The values with spin–orbit coupling rest on a further run, with no atom moved. All the others leave it out. In our tests on four compounds of Pb, formation energies lay 0.12 eV per atom below measured enthalpies on average without the coupling, and 0.03 below with it.", "The hull is built from a list of measured and predicted phases of these elements, in the same method. Most of those were relaxed by a learned potential and then loosely by DFT, which in a few left the potential's cell as it was.", "In our tests the cohesive energies of 22 transition metals missed by 0.4 eV per atom on average, and a compound carries its elements' errors in proportion.", "Without spin–orbit coupling, which lowers free atoms of Tl, Pb, Bi and Po, the cohesive energy is too high.", "The states at the Fermi level are averaged over about 0.1 eV.", "The formation energy is relative to bcc Li, fcc Pt and rhombohedral Bi."], "values": {"formation_energy_eV_per_atom": -0.422, "energy_above_hull_meV_per_atom": 0, "cohesive_energy_eV_per_atom": 3.38, "band_gap_eV": 0.0, "states_at_fermi_level_per_eV_per_atom": 0.29, "unenhanced_sommerfeld_coefficient_mJ_per_K2_per_mol_of_atoms": 0.68, "density_g_per_cm3": 11.05, "volume_Å3_per_atom": 23.29, "magnetic_order": "none", "formation_energy_with_spin_orbit_eV_per_atom": -0.377, "band_gap_with_spin_orbit_eV": 0.0, "states_at_fermi_level_with_spin_orbit_per_eV_per_atom": 0.28, "dimensions_of_bonding": 3, "is_polar": false, "nearest_neighbours_Å": {"Li–Pt": 2.79, "Pt–Bi": 2.82}, "neighbours": {"Li": "2 Pt at 2.79 Å and 6 Bi at 2.98 Å", "Pt": "2 Li at 2.79 Å and 6 Bi at 2.82 Å", "Bi": "3 Pt at 2.82 Å and 3 Li at 2.98 Å"}, "shortest_distances_of_other_pairs_Å": {"Bi–Bi": 3.53}, "lowest_mixture_of_other_formulas": [{"formula": "PtBi2", "space_group": "Pbca", "share_of_atoms": 0.583, "formation_energy_eV_per_atom": -0.276, "structure_is_from": "the Materials Project"}, {"formula": "Li3Bi", "space_group": "P6_3/mmc", "share_of_atoms": 0.222, "formation_energy_eV_per_atom": -0.631, "structure_is_from": "the Materials Project"}, {"formula": "Li3Pt2Bi2", "space_group": "I-42d", "share_of_atoms": 0.194, "formation_energy_eV_per_atom": -0.557, "structure_is_from": "our own calculations"}], "energy_above_that_mixture_meV_per_atom": -12}, "structure": {"cell": {"a": 4.387, "c": 5.59}, "sites": [["Li", "1a", 0, 0, 0], ["Pt", "1b", 0, 0, 0.5], ["Bi", "2d", "1/3", "2/3", 0.2799]], "relaxed_in": "r²SCAN", "before_relaxation": {"source": "a calculated one, made by putting other elements into a structure from the Materials Project or the Crystallography Open Database and relaxing it with the learned potential PET-OMat", "space_group": "P-3m1", "cell": {"a": 4.45, "c": 5.575}, "sites": [["Li", "1a", 0, 0, 0], ["Pt", "1b", 0, 0, 0.5], ["Bi", "2d", "1/3", "2/3", 0.2804]]}}, "notes_on_the_results": {"notes": ["Another structure of this formula, one from Alexandria in space group P2_1/m, lies 61 meV per atom above the crystal.", "The relaxed crystal is itself among the listed phases, one built by analogy with a form of LiPdBi₂.", "No moments survive from a start with parallel spins."]}, "run_times": {"relaxation_and_ground_state": ["r²SCAN single point, 3 runs (4 atoms): from 6 s (108 k-points, spin-polarised) to 9 s (448 k-points, spin-polarised, light settings) on 4 vCPUs (Intel Xeon), summing to 22 s.", "r²SCAN relaxation (4 atoms, 525 k-points, 6 steps): 12 s on 4 vCPUs (Intel Xeon).", "r²SCAN relaxation (4 atoms, 2,304 k-points, 5 steps): 12 s on 16 vCPUs (Intel Xeon).", "r²SCAN single point with band energies (4 atoms, 486 k-points, bands at 231 k-points): 11 s on 4 vCPUs (Intel Xeon).", "r²SCAN single point with density of states (4 atoms, 1,859 k-points): 22 s on 4 vCPUs (Intel Xeon).", "r²SCAN+SOC single point with density of states (4 atoms, 1,859 k-points): 20 s on 16 vCPUs (Intel Xeon).", "Together these used 13 vCPU-minutes."]}}